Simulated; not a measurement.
{"formula": "Co2NbIn", "space_group": "Fm-3m", "property": "optical response and colour of a metal", "method": {"name": "r²SCAN", "program": "dft", "known_error": "In our tests on 21 metals, its reflectance near 633 nm missed the measured one by 4 percentage points in the median, but by 19 to 28 in copper, TiN and AuAl₂, and in an earlier test by 38 in VN."}, "notes": ["The spectrum is that of independent particles, without local fields or spin–orbit coupling. The free electrons' damping isn't calculated, but taken as 0.1 eV. The transitions between bands are smeared by 0.1 eV, and their lifetimes, which would smooth peaks and dips, are left out.", "A reflectance is a flat surface's at normal incidence, and the colour is that of its mirror reflection in daylight. They and ε are means over polarisations. The film is free-standing and has that mean ε, and the sunlight is AM1.5G. The sphere is far smaller than the wavelength, and a value for a range is a mean over photon energy. The dip is the lowest clear local minimum from 390 to 750 nm, and its place is only rough.", "These are the figures of the magnetic order that is given, and can change much with that order. The plasma energy and colour can be far off if the moments are false.", "The lowest plasmon is taken as the first energy at which ε₁ rises through zero with an ε₂ under 2, or under 5 if that zero is sharp. The strongest peak of energy loss can lie far higher. Over 8 eV ε₁ often grazes zero, so the plasmon can be many eV wide, and another zero could have counted. Its energy hasn't been tested against measurement.", "The remaining notes are on the crystal's structure and ground state.", "r²SCAN can give a metal moments that are too large, or that the real one lacks, and can choose the wrong order."], "values": {"unscreened_plasma_energy_of_free_electrons_eV": 2.98, "lowest_plasmon_eV": 14.67, "interband_onset_eV": null, "reflectance_percent": {"450 nm": 63, "550 nm": 63, "633 nm": 62, "650 nm": 61}, "permittivity_at_633_nm": {"ε1": 26, "ε2": 44}, "dip_in_reflectance": {"wavelength_nm": 500, "reflectance_percent": 57}, "interband_ε2": {"0.5 eV": 11, "0.75 eV": 13, "1 eV": 13, "1.25 eV": 11, "1.5 eV": 11, "2 eV": 44, "3 eV": 22, "5 eV": 8.3}, "colour_CIELAB": {"L*": 83, "a*": 1, "b*": 0, "C*": 1}, "sunlight_absorbed_by_an_opaque_piece_percent": 46, "daylight_through_a_10_nm_film_percent": 10, "absorption_of_a_small_sphere_in_water_um2_per_um3": {"400 to 700 nm": 7.8, "700 to 1350 nm": 1.8}, "mean_interband_ε2_from_800_to_2500_nm": 12}, "structure": {"cell": {"a": 6.14}, "sites": [["Co", "8c", 0.25, 0.25, 0.25], ["Nb", "4a", 0, 0, 0], ["In", "4b", 0.5, 0.5, 0.5]], "relaxed_in": "r²SCAN", "starting_structure": "a calculated one from the Open Quantum Materials Database"}, "ground_state": {"method": "r²SCAN", "program": "dft", "energy_above_hull_meV_per_atom": 0, "magnetic_order": "ferromagnetic"}, "notes_on_the_results": {"notes": ["The mean ε₁ first rises through zero at 0.51 eV, but with an ε₂ of 18 that is too damped to count as a plasmon. The lowest zero that is sharp, or has little loss, is the plasmon at 14.67 eV.", "Up to 8 eV, the mean ε₂ of the transitions between bands has local peaks of 14 at 0.8 eV and 45 at 2.1 eV. It is already over 1 at 0.3 eV, the lowest energy that is looked at, so no onset is given. A clear window, in which it stays under 1 just above the plasmon, is looked for only where the plasmon lies under 5 eV.", "The absorption of a small sphere of it in water has no strong, clear peak between 0.5 and 5 eV, but rises to 64 μm² per μm³ by 5 eV. The sphere's plasmon needs ε₁ near −3.5 and a small ε₂."]}, "run_times": {"this_property": ["r²SCAN single point with independent-particle optics (4 atoms, 15×15×15 k-mesh, 66 bands, k·p interpolation between the k-points, spin-polarised): 70 s on 4 vCPUs (AMD EPYC)."]}}